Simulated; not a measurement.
{"formula": "Mg3TeO6", "space_group": "R-3", "property": "Seebeck coefficient against doping and temperature", "of": {"carriers": "holes"}, "method": {"name": "Boltzmann equation at a constant relaxation time, on r²SCAN's bands with spin–orbit coupling", "program": "The DFT code and BoltzTraP2 26.3.1"}, "notes": ["BoltzTraP2 interpolated the bands from 172 k-points that symmetry leaves distinct, and misses further points near the edges by about 3 meV.", "Each mass is that of one parabolic band with as many holes and the same conductivity or Seebeck coefficient.", "The values without an axis are for grains of all orientations side by side.", "While one sign of carrier conducts, the coefficient depends on how the relaxation time changes with energy, and not on its length. The second set of values has scattering in proportion to the density of states, which in doped crystals missed measurements by more, nearly always falling short, and sometimes had the wrong sign.", "Doping only moves the Fermi level in the static crystal's bands, which is crude at 10²¹ per cm³. Phonon drag and polarons are left out, and whether the crystal can be so doped or so heated isn't calculated.", "The remaining notes are on the crystal's structure and ground state.", "The gap in r²SCAN is typically 20 to 30% too narrow, by our tests."], "caution": "Some of these results are doubtful; see the notes after them.", "values": {"net_doping_per_cm3": [1e+18, 1e+19, 1e+20, 1e+21], "seebeck_coefficient_microvolt_per_K": {"300 K": [781, 583, 385, 187], "600 K": [824, 626, 427, 227], "900 K": [849, 651, 452, 253]}, "seebeck_coefficient_with_scattering_by_density_of_states_microvolt_per_K": {"300 K": [790, 592, 395, 213], "600 K": [839, 641, 442, 241], "900 K": [847, 648, 450, 247]}, "seebeck_coefficient_by_axis_microvolt_per_K": {"a": {"300 K": [785, 587, 389, 191], "600 K": [828, 630, 431, 231], "900 K": [853, 654, 456, 256]}, "c": {"300 K": [773, 575, 376, 178], "600 K": [815, 616, 418, 217], "900 K": [841, 642, 444, 244]}}, "conductivity_over_relaxation_time_1e18_per_ohm_m_s": {"300 K": [0.0043, 0.043, 0.43, 4.1], "600 K": [0.0036, 0.036, 0.36, 3.5], "900 K": [0.003, 0.03, 0.3, 2.9]}, "conductivity_over_relaxation_time_by_axis_1e18_per_ohm_m_s": {"a": {"300 K": [0.0044, 0.044, 0.44, 4.2], "600 K": [0.0038, 0.038, 0.38, 3.7], "900 K": [0.0033, 0.033, 0.32, 3.2]}, "c": {"300 K": [0.0042, 0.042, 0.42, 3.9], "600 K": [0.0033, 0.033, 0.32, 3.1], "900 K": [0.0026, 0.026, 0.26, 2.5]}}, "fermi_level_below_the_valence_band_top_eV": {"300 K": [-0.18, -0.12, -0.06, 0.01], "600 K": [-0.4, -0.29, -0.17, -0.04], "900 K": [-0.64, -0.46, -0.28, -0.1]}, "conductivity_mass_in_electron_masses": {"300 K": [6.5, 6.5, 6.6, 6.9], "600 K": [7.8, 7.8, 7.8, 8.1], "900 K": [9.3, 9.3, 9.3, 9.6]}, "seebeck_mass_in_electron_masses": {"300 K": [9.3, 9.3, 9.2, 8.6], "600 K": [6.5, 6.5, 6.4, 6.0], "900 K": [5.2, 5.2, 5.2, 5.0]}, "highest_power_factor_over_relaxation_time_1e10_W_per_m_K2_s": {"300 K": 14, "600 K": 18, "900 K": 19}, "doping_at_that_power_factor_per_cm3": {"300 K": 1e+21, "600 K": 1e+21, "900 K": 1e+21}, "seebeck_coefficient_at_that_power_factor_microvolt_per_K": {"300 K": 187, "600 K": 227, "900 K": 253}, "gap_of_these_bands_eV": 4.0}, "structure": {"cell": {"a": 8.6, "c": 10.323}, "sites": [["Mg", "18f", 0.0404, 0.2654, 0.2111], ["Te", "3a", 0, 0, 0], ["Te", "3b", 0, 0, 0.5], ["O", "18f", 0.025, 0.1857, 0.8844], ["O", "18f", 0.0291, 0.2017, 0.4006]], "relaxed_in": "r²SCAN", "starting_structure": "a calculated one from the Materials Project"}, "ground_state": {"method": "r²SCAN", "program": "dft", "energy_above_hull_meV_per_atom": 0, "magnetic_order": "none"}, "notes_on_the_results": {"notes": ["The holes are so heavy that they may hop rather than move in bands, which the calculation assumes.", "The bands have a gap of 4.00 eV, against a gap of 3.99 eV without spin–orbit coupling.", "Within 0.3 eV of their top, the valence bands have maxima at the zone-boundary point k = (0.5, 0.5, 0) (3 valleys), at the zone-boundary point k = (0.5, 0.5, 0) (3 valleys, 0.17 eV lower), at Γ (one valley, 0.26 eV lower) and at a point near k = (0.13, 0.62, 0.37) (one valley, 0.28 eV lower). Here k is in the reciprocal axes of the conventional cell. Valleys with a barrier of under 15 meV between them count as one.", "The highest power factor is sought among the dopings of 10¹⁷ to 10²¹ per cm³ that give the coefficient the carriers' own sign, and leave the Fermi level within 0.5 eV of the gap. At 300, 600 and 900 K it is still rising at one of those limits.", "The remaining notes are on the crystal's structure and ground state.", "Learned potentials relaxed some other structures of this formula and put them higher, and DFT didn't calculate them, so one may still be lower."], "on_the_method": {"known_error": "In our only tests with gaps over 1 eV in r²SCAN, on three oxides and TiCoSb, whose gaps reach 2.2 eV, it fell short of all 14 measured coefficients, typically by a third."}}, "run_times": {"this_property": ["r²SCAN+SOC single point with band energies, 3 runs (20 atoms, 54 k-points): from 18 s (bands at 35 k-points) to 64 s (bands at 150 k-points) on 16 vCPUs (AMD EPYC), summing to 1.9 min.", "BoltzTraP2, band interpolation and Boltzmann transport (20 atoms, 14 bands, 172 irreducible k-points): 6 s on 4 vCPUs (AMD EPYC).", "BoltzTraP2, band interpolation and search for valleys (20 atoms, 14 bands, 172 irreducible k-points): 4 s on 4 vCPUs (AMD EPYC).", "Together these used 31 vCPU-minutes."]}}